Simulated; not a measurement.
{"film": "amorphous InGaZnO₄ of low density (4.75 g/cm³)", "defect": "one added H", "series": "Added H atoms in amorphous InGaZnO₄ of low density (4.75 g/cm³), from site to site", "method": "Plane-wave PAW DFT in our DFT code, at the one k-point (¼, ¼, ¼) and at the film's own fixed lattice. r²SCAN found the structures, with the middle of a smooth cutoff at 330 eV in the searches and then at 540 eV. HSE06, DD-PBE0 and HISS are single points at those structures, at 510 eV. DD-PBE0 has 1/ε∞ = 0.337 of exact exchange, by the film's calculated ε∞, and HISS is a double range-separated hybrid. An even number of electrons was relaxed without spin, and then tested for a lower magnetic state in r²SCAN, but in the hybrids only at saddles with a narrow gap. \"HSE06, relaxed\" is no single point, but has each structure converged again in HSE06. At each charge DFT relaxed starting structures about the site, and for a full shell that stayed there a learned potential proposed more. The lowest form at the site was taken, which needn't be the lowest in the cell. Where hops were searched, it then settled, step by step, into any lower minimum that it reaches with its electrons kept, either over less than 0.2 eV or, if that minimum is no hop away, by a way no higher than its lowest hop. Values are for the settled form unless they say otherwise. H was searched throughout one sphere, of radius 3.5 Å about an O, so its forms lie at different places. At +1 it's a hydroxyl. At −1 it was searched as H⁻ on metal, and separately as a hydroxyl beside two electrons that metals trap within 4.2 Å of the H, and a level takes the lower of those in each method unless it says otherwise. That second search mostly began by drawing two metals together as the O between them made way. It had no learned potential, hops or settling, so how fast its form arises is unknown, and charge 0 wasn't started from it. A hop moves an O or H by over 1.5 Å to another site, or changes what an H is bonded to. It keeps any trapped electrons at every minimum and saddle on its way, and in r²SCAN has a barrier back of at least 0.15 eV. Its barrier is r²SCAN's highest saddle over the start, with no zero-point energy or correction for images. Where it has several, those within 0.1 eV of that one were tested too, and some lower ones, as where its prefactor is large. Its rate adds the waiting time over any of them that lengthens the wait by a quarter or more in some method. An untested one may still be the slowest. A rate is along that one way, and counts no time in any minimum but the start. A hop's end may fall further. A single hop may be undone, so these aren't the activation energies of diffusion. Climbing-image nudged elastic bands (NEBs) ran towards the likeliest neighbouring minima. A saddle was sought at each hump, and any that converged was relaxed down both sides, until saddles, or NEBs with no hump, joined the two ends, or a few rounds had run. The lowest hops found are given, with each sort of end in turn. Rates are from harmonic transition-state theory with quantum modes and no thermal expansion, times Skodje and Truhlar's tunnelling factor for a parabolic barrier. A prefactor is one saddle's rate divided by exp(−barrier/kT), so it includes the zero-point energy, which the barrier leaves out. Every method's rate has r²SCAN's prefactor, in which any other mode within 15 cm⁻¹ of zero counts as 15. The modes are the whole cell's, at the lower cutoff. Structures and charges are r²SCAN's. In, Ga and Zn count as bonded to O within 2.65, 2.35 and 2.5 Å, and to H within 2.45, 2.2 and 2.25. A bond to O is broken or made if it passes that by 0.15 Å on both sides. Coordinates are in Å from the O, the vacant site, the H or the middle of two H.", "film's_making": "The film is modelled by 8 cubic, periodic and stoichiometric cells of 168 atoms, with no surface and no hydrogen of their own. A learned potential cooled each from a melt, at 10 K/ps from 1,900 to 700 K, in a swollen box that it then released, which left it less dense, with wider voids. r²SCAN relaxed the cells to zero pressure, though a cube keeps a shear stress of about 1 GPa, and aged them: it put a vacancy (neutral, and +2) or a proton at each O, or a hydride beside each metal atom, relaxed, undid that and relaxed again, and kept any form that was over 0.04 eV lower with no O–O or metal–metal bond. A wider search can still find lower ones. A sputtered or ALD film isn't made so, and its structure may differ.", "known_errors": "At 34 sites r²SCAN's search was repeated with twice the effort and another seed. Of their 50 lowest barriers, 37 stayed within 0.05 eV. The rest moved by a median of 24%, and three several-fold, mostly as the defect began in another form. At the full cutoff and with opposite finite differences, 12 hops' r²SCAN prefactors moved by 0.08 of a decade (root mean square; 20%), but the harmonic approximation itself wasn't tested. Converged again in cells eight times as large, in r²SCAN at the lower cutoff, 61 barriers moved by 0.10 eV (root mean square; 12% of their mean), and most where the defect rearranges the film widely. Nine more had saddles whose filled level lay over r²SCAN's conduction edge or within 0.3 eV of it, and at least four of those ionised. Even with their electrons kept at the defect, the nine fell by 25% on average (17% in HSE06 at those structures), and two by over 75%. At the same structures, 31 r²SCAN barriers differed in VASP by 0.05 eV (root mean square; 6%). Against the RPA at the same structures, 36 barriers of defects with H were on average 12% lower in r²SCAN, and 7 to 8% in HSE06 and DD-PBE0, while HISS's scattered by 12%. For 24 of bare vacancies, the root mean square difference was 5% in HSE06 and DD-PBE0, 10% in r²SCAN and 14% in HISS. ", "lab_check": "We found no measurement of single hops in a film, or of H⁻'s, so only H⁺'s long-range diffusion was tested. For H⁺ in crystalline In₂O₃, HSE06's diffusivity at 450 °C was 6 times the measured one, within our bar of 30 times, but its activation energy was 44% (0.21 eV) too high, which misses our bar of 25%. In amorphous InGaZnO₄, HSE06's diffusivity (a geometric mean of eight cells) was off from four measured ones by a factor of 12 (from the logarithms' root mean square), within the bar of 30, being about 12 times too low at 100 °C and 19 times too high at 400. Its activation energy was 54% (0.44 eV) over the slope through those four, which misses the bar of 25%, and the other methods' were 46 to 68% over. The search was widened after the first comparison, in which HSE06 had a factor of 14 and 61%. The four are from one study, by way of a later paper's figure, of films rich in H whose ratio we took to be 1:1:1, and don't lie on one line: deuterium's slope up to 200 °C is 0.89 eV, and H's from 300 °C is 1.29. In crystalline ZnO, where we set no bar as measured slopes disagree, HSE06's diffusivity at 300 °C was about 85 times two measured ones, which traps may lower. Models of films' anneals and transistors' drift that were built on like calculations have missed their tests against measurements.", "cell": {"atoms": "In24 Ga24 Zn24 O96", "side_Å": 13.77, "film's_density_g/cm³": 4.75}, "site": "cell 5, site 161, an O that was chosen at random, apart from its cell's others", "charges": [{"charge": "+1", "start": {"hydrogen_is": "a hydroxyl", "hydrogen": [{"nearest_O_Å": 1.0, "next_O_Å": 1.7, "between_those_O_Å": 2.69, "nearest_O's_metals": "Ga at 1.87 Å (4 O), Ga at 1.90 Å (4 O)", "Bader_charge_e": 0.64}]}, "search": "26 relaxations at neighbouring places, 73 NEBs and 81 saddles", "hops": [{"hop": "the proton moves to another O", "saddles_on_the_way": 1, "H_moves_Å": [2.12], "film's_change": {"furthest_move": "Zn by 0.89 Å", "move_over_0.5_Å": "1 Zn and 1 O", "bonds_made": "2 In–O and 1 Zn–O"}, "saddle": {"its_unstable_mode_moves_most": "H", "hydrogen": [{"nearest_O_Å": 1.188, "next_O_Å": 1.29, "between_those_O_Å": 2.41, "nearest_O's_metals": "Ga at 1.90 Å (4 O), In at 2.26 Å (5 O), In at 2.35 Å (5 O)", "Bader_charge_e": 0.6}], "atoms_within_3.5_Å_of_the_moving_H_xyz": "H 0.00 0.00 0.00; O 0.25 0.76 0.88; O -0.29 -1.17 -0.46; In -0.94 -1.11 1.65; Ga 2.15 0.80 0.75; In 1.33 -1.91 -1.45; O 2.65 -0.29 -0.66; Zn -2.15 -1.18 -1.25; O -2.72 -0.66 0.61; O -1.67 0.44 -2.36; In -0.98 2.48 1.67; O -1.99 2.45 -0.24; O 0.72 -2.20 2.16; Ga -1.42 2.25 -1.97", "imaginary_wavenumber_cm⁻¹": 962}, "end": {"hydrogen_is": "a hydroxyl", "hydrogen": [{"nearest_O_Å": 0.974, "next_O_Å": 2.3, "between_those_O_Å": 2.85, "nearest_O's_metals": "Ga at 1.96 Å (4 O), In at 2.32 Å (5 O), In at 2.34 Å (5 O)", "Bader_charge_e": 0.59}]}, "end_over_the_start_eV": {"r²SCAN": 0.52, "HSE06": 0.61, "DD-PBE0": 0.63, "HISS": 0.68}, "barrier_eV": {"r²SCAN": 0.8, "HSE06": 0.84, "DD-PBE0": 0.88, "HISS": 0.93}, "barrier's_range_across_methods": {"eV": 0.13, "percent_of_their_mean": 15}, "zero-point_change_eV": -0.11, "rates": {"100 °C": {"prefactor_THz": 250.0, "log10_of_the_rate_per_second": {"r²SCAN": 3.5, "HSE06": 3.0, "DD-PBE0": 2.5, "HISS": 1.8}, "range_in_decades": 1.7, "H's_rate_over_D's": 4.1}, "250 °C": {"prefactor_THz": 77.0, "log10_of_the_rate_per_second": {"r²SCAN": 6.1, "HSE06": 5.7, "DD-PBE0": 5.4, "HISS": 4.9}, "range_in_decades": 1.2, "H's_rate_over_D's": 2.7}, "400 °C": {"prefactor_THz": 44.0, "log10_of_the_rate_per_second": {"r²SCAN": 7.6, "HSE06": 7.3, "DD-PBE0": 7.1, "HISS": 6.7}, "range_in_decades": 1.0, "H's_rate_over_D's": 2.2}}, "notes": ["At the saddle, relaxing in HSE06 led to another structure, with a move of 0.8 Å, so that has no value."]}, {"hop": "the proton moves to another O", "saddles_on_the_way": 1, "at_the_highest": "H turns on its O", "H_moves_Å": [3.09], "film's_change": {"furthest_move": "Zn by 0.98 Å", "move_over_0.5_Å": "1 Zn and 2 O", "bonds_made": "1 Zn–O"}, "saddle": {"its_unstable_mode_moves_most": "H", "hydrogen": [{"nearest_O_Å": 0.962, "next_O_Å": 2.34, "between_those_O_Å": 3.12, "nearest_O's_metals": "In at 2.05 Å (5 O), In at 2.18 Å (5 O)", "Bader_charge_e": 0.53}], "atoms_within_3.5_Å_of_the_moving_H_xyz": "H 0.00 0.00 0.00; O 0.56 -0.24 0.74; Zn -1.93 0.51 -0.26; O -0.75 1.95 -1.05; In 2.37 -0.39 -0.21; O -2.16 -1.37 -0.36; In 0.01 0.68 2.64; O -1.91 1.07 1.66; Zn -1.51 -1.75 -2.20; Ga -0.91 1.46 -2.82; O 0.63 -1.59 -2.82; O -2.16 0.11 -2.52; O 2.24 -2.51 -0.77; O 2.76 0.26 -2.09", "imaginary_wavenumber_cm⁻¹": 616}, "end": {"hydrogen_is": "a hydroxyl", "hydrogen": [{"nearest_O_Å": 0.973, "next_O_Å": 2.31, "between_those_O_Å": 2.83, "nearest_O's_metals": "In at 2.09 Å (5 O), Zn at 2.15 Å (4 O), In at 2.32 Å (5 O)", "Bader_charge_e": 0.61}]}, "end_over_the_start_eV": {"r²SCAN": -0.03, "HSE06": 0.02, "DD-PBE0": 0.03, "HISS": 0.07}, "barrier_eV": {"r²SCAN": 0.88, "HSE06": 0.99, "DD-PBE0": 1.01, "HISS": 1.08}, "barrier's_range_across_methods": {"eV": 0.21, "percent_of_their_mean": 21}, "zero-point_change_eV": -0.03, "rates": {"100 °C": {"prefactor_THz": 7.6, "log10_of_the_rate_per_second": {"r²SCAN": 1.1, "HSE06": -0.5, "DD-PBE0": -0.8, "HISS": -1.7}, "range_in_decades": 2.8, "H's_rate_over_D's": 1.4}, "250 °C": {"prefactor_THz": 7.0, "log10_of_the_rate_per_second": {"r²SCAN": 4.4, "HSE06": 3.3, "DD-PBE0": 3.1, "HISS": 2.4}, "range_in_decades": 2.0, "H's_rate_over_D's": 1.3}, "400 °C": {"prefactor_THz": 7.0, "log10_of_the_rate_per_second": {"r²SCAN": 6.3, "HSE06": 5.4, "DD-PBE0": 5.3, "HISS": 4.8}, "range_in_decades": 1.5, "H's_rate_over_D's": 1.3}}, "notes": ["At the end, relaxing in HSE06 led to another structure, with a move of 0.8 Å, so that has no value."]}, {"hop": "the proton moves to another O", "saddles_on_the_way": 1, "H_moves_Å": [2.7], "film's_change": {"furthest_move": "Zn by 0.89 Å", "move_over_0.5_Å": "1 Zn and 1 O", "bonds_broken": "1 Zn–O", "bonds_made": "2 In–O and 1 Zn–O"}, "saddle": {"its_unstable_mode_moves_most": "H", "hydrogen": [{"nearest_O_Å": 1.217, "next_O_Å": 1.31, "between_those_O_Å": 2.5, "nearest_O's_metals": "Ga at 1.99 Å (4 O), Zn at 2.05 Å (4 O), In at 2.16 Å (5 O)", "Bader_charge_e": 0.62}], "atoms_within_3.5_Å_of_the_moving_H_xyz": "H 0.00 0.00 0.00; O 0.87 -0.82 -0.21; O -1.15 0.59 0.22; Ga -2.24 -0.10 -1.08; Ga 0.21 -1.74 -1.85; In 0.72 -1.82 1.69; O -1.02 -0.49 -2.40; Ga -1.62 2.28 0.93; Zn 2.89 -0.52 -0.39; O 1.99 -0.20 2.42; Zn -0.16 1.23 -2.98; O -1.07 -1.66 2.58; O -0.04 3.16 0.83; O -0.80 -3.10 -1.11; O 1.73 0.65 -2.90", "imaginary_wavenumber_cm⁻¹": 1128}, "end": {"hydrogen_is": "a hydroxyl", "hydrogen": [{"nearest_O_Å": 0.972, "next_O_Å": 2.51, "between_those_O_Å": 2.83, "nearest_O's_metals": "Zn at 2.02 Å (4 O), Ga at 2.05 Å (4 O), In at 2.23 Å (5 O)", "Bader_charge_e": 0.6}]}, "end_over_the_start_eV": {"r²SCAN": 0.43, "HSE06": 0.54, "DD-PBE0": 0.55, "HISS": 0.6}, "barrier_eV": {"r²SCAN": 0.93, "HSE06": 1.08, "DD-PBE0": 1.21, "HISS": 1.33}, "barrier's_range_across_methods": {"eV": 0.4, "percent_of_their_mean": 35}, "zero-point_change_eV": -0.16, "rates": {"100 °C": {"prefactor_THz": 470.0, "log10_of_the_rate_per_second": {"r²SCAN": 2.0, "HSE06": 0.0, "DD-PBE0": -1.6, "HISS": -3.3}, "range_in_decades": 5.4, "H's_rate_over_D's": 5.5}, "250 °C": {"prefactor_THz": 91.0, "log10_of_the_rate_per_second": {"r²SCAN": 5.0, "HSE06": 3.5, "DD-PBE0": 2.4, "HISS": 1.1}, "range_in_decades": 3.8, "H's_rate_over_D's": 3.1}, "400 °C": {"prefactor_THz": 43.0, "log10_of_the_rate_per_second": {"r²SCAN": 6.6, "HSE06": 5.5, "DD-PBE0": 4.6, "HISS": 3.7}, "range_in_decades": 3.0, "H's_rate_over_D's": 2.4}}}], "notes": ["It also shifts to and from a neighbouring place, over less than 0.2 eV and with too low a barrier back to count as a hop.", "At the start, relaxing in HSE06 led to another structure, with a move of 0.9 Å, so that has no value."]}, {"charge": "−1", "start": {"hydrogen_is": "H on metal", "hydrogen": [{"nearest_O_Å": 2.586, "its_metals": "In at 1.79 Å (5 O)", "Bader_charge_e": -0.42}]}, "search": "82 relaxations at neighbouring places, 31 NEBs and 41 saddles", "ionising": "It can give electrons to the conduction band, as it becomes a hydroxyl. In r²SCAN the lowest such way found has its top 1.03 eV over the start. That is only an upper bound, and has no rate, since the band lies well over its true edge at this k-point.", "hops": [{"hop": "H moves among the metals", "saddles_on_the_way": 3, "H_moves_Å": [5.27], "film's_change": {"furthest_move": "In by 0.84 Å", "move_over_0.5_Å": "1 In and 3 O", "bonds_broken": "1 In–O", "bonds_made": "1 In–O"}, "saddle": {"its_unstable_mode_moves_most": "H", "hydrogen": [{"nearest_O_Å": 2.115, "its_metals": "In at 1.70 Å (3 O)", "Bader_charge_e": -0.32}], "atoms_within_3.5_Å_of_the_moving_H_xyz": "H 0.00 0.00 0.00; In 1.17 1.05 0.66; O -1.18 -1.72 0.31; Ga 0.42 -2.13 1.33; O 0.02 2.62 -0.33; O 2.10 -1.59 0.84; Zn -2.65 -0.58 0.95; Zn -1.84 2.11 -0.66; In -1.98 -1.34 -1.65; O -2.85 0.41 -0.84; O 0.20 -1.24 3.00; O 1.98 1.15 2.58; O 3.08 1.56 0.14", "imaginary_wavenumber_cm⁻¹": 118}, "end": {"hydrogen_is": "H on metal", "hydrogen": [{"nearest_O_Å": 2.736, "its_metals": "In at 1.76 Å (4 O)", "Bader_charge_e": -0.36}]}, "end_over_the_start_eV": {"r²SCAN": 0.04, "HSE06": 0.0, "DD-PBE0": 0.06, "HISS": 0.08, "HSE06, relaxed": 0.02}, "barrier_eV": {"r²SCAN": 0.51, "HSE06": 0.45, "DD-PBE0": 0.54, "HISS": 0.62, "HSE06, relaxed": 0.48}, "barrier's_range_across_methods": {"eV": 0.17, "percent_of_their_mean": 33}, "zero-point_change_eV": -0.03, "rates": {"100 °C": {"prefactor_THz": 3.5, "log10_of_the_rate_per_second": {"r²SCAN": 5.7, "HSE06": 6.5, "DD-PBE0": 5.3, "HISS": 4.2, "HSE06, relaxed": 6.1}, "range_in_decades": 2.3, "H's_rate_over_D's": 1.1}, "250 °C": {"prefactor_THz": 3.3, "log10_of_the_rate_per_second": {"r²SCAN": 7.7, "HSE06": 8.2, "DD-PBE0": 7.3, "HISS": 6.5, "HSE06, relaxed": 7.9}, "range_in_decades": 1.7, "H's_rate_over_D's": 1.1}, "400 °C": {"prefactor_THz": 3.3, "log10_of_the_rate_per_second": {"r²SCAN": 8.7, "HSE06": 9.2, "DD-PBE0": 8.5, "HISS": 7.9, "HSE06, relaxed": 8.9}, "range_in_decades": 1.3, "H's_rate_over_D's": 1.1}}}, {"hop": "from H on metal to a hydroxyl", "saddles_on_the_way": 2, "H_moves_Å": [2.82], "film's_change": {"furthest_move": "In by 0.70 Å", "move_over_0.5_Å": "1 In and 2 O", "bonds_broken": "2 In–O"}, "saddle": {"its_unstable_mode_moves_most": "H", "hydrogen": [{"nearest_O_Å": 1.384, "next_O_Å": 2.77, "between_those_O_Å": 3.27, "nearest_O's_metals": "Ga at 1.91 Å (4 O), Zn at 2.09 Å (4 O), In at 2.09 Å (4 O)", "its_metals": "In at 1.87 Å (4 O)", "Bader_charge_e": 0.03}], "atoms_within_3.5_Å_of_the_moving_H_xyz": "H 0.00 0.00 0.00; O 0.27 0.48 1.27; In -1.28 -0.44 -1.28; Zn -1.81 0.50 1.29; Ga 1.21 -1.05 1.95; O -2.40 1.33 -0.42; O 0.39 -2.52 1.32; In 1.71 2.00 1.33; Zn -1.31 2.97 -0.26; O -0.41 -2.44 -2.13; O 2.91 -0.75 1.39; O 0.59 3.26 0.11; O -2.69 -1.31 1.48; O -0.82 0.23 -3.25", "imaginary_wavenumber_cm⁻¹": 971}, "end": {"hydrogen_is": "a hydroxyl", "hydrogen": [{"nearest_O_Å": 0.999, "next_O_Å": 2.94, "between_those_O_Å": 3.36, "nearest_O's_metals": "Ga at 1.97 Å (4 O), In at 2.14 Å (4 O), Zn at 2.36 Å (4 O)", "Bader_charge_e": 0.48}], "trapped_electrons": {"of_the_highest_filled_level": "In with 4 O has 20% (and gains 0.77 e)"}}, "end_over_the_start_eV": {"r²SCAN": 0.15, "HSE06": 0.01, "DD-PBE0": 0.1, "HISS": 0.15, "HSE06, relaxed": 0.01}, "barrier_eV": {"r²SCAN": 0.52, "HSE06": 0.43, "DD-PBE0": 0.49, "HISS": 0.52, "HSE06, relaxed": 0.45}, "barrier's_range_across_methods": {"eV": 0.09, "percent_of_their_mean": 19}, "zero-point_change_eV": -0.03, "rates": {"100 °C": {"prefactor_THz": 11.0, "log10_of_the_rate_per_second": {"r²SCAN": 6.0, "HSE06": 7.2, "DD-PBE0": 6.4, "HISS": 6.0, "HSE06, relaxed": 6.9}, "range_in_decades": 1.2, "H's_rate_over_D's": 2.4}, "250 °C": {"prefactor_THz": 6.1, "log10_of_the_rate_per_second": {"r²SCAN": 7.8, "HSE06": 8.6, "DD-PBE0": 8.0, "HISS": 7.8, "HSE06, relaxed": 8.4}, "range_in_decades": 0.9, "H's_rate_over_D's": 1.8}, "400 °C": {"prefactor_THz": 4.8, "log10_of_the_rate_per_second": {"r²SCAN": 8.8, "HSE06": 9.5, "DD-PBE0": 9.0, "HISS": 8.8, "HSE06, relaxed": 9.3}, "range_in_decades": 0.7, "H's_rate_over_D's": 1.6}}, "notes": ["At the end, in r²SCAN, the highest filled level lies over the conduction edge or within 0.3 eV of it, so in a larger cell the band may take its electrons."]}], "notes": ["It also shifts to and from a neighbouring place, over less than 0.2 eV and with too low a barrier back to count as a hop."]}], "note_on_the_runs": "A run of rough relaxations has up to four, with the time of all and the steps of the longest.", "run_times": ["rough r²SCAN relaxations of a search, in our DFT code, 32 runs (169 atoms): 153 to 735 s each on 8 vCPUs (AMD EPYC).", "rough r²SCAN bands, with their saddles and descents, in our DFT code, 104 runs (169 atoms): 162 to 3,207 s each on 8 vCPUs (AMD EPYC, Intel Xeon).", "r²SCAN saddle search and single point, in our DFT code, 6 runs (169 atoms): 319 to 394 s each on 8 vCPUs (AMD EPYC).", "single points in HSE06, DD-PBE0, HISS, with the search for lower states, in our DFT code, 10 runs (169 atoms): 42 to 60 s each on one H200.", "HSE06 saddle search and single point, in our DFT code, 5 runs (169 atoms): 33 to 93 s each on one H200.", "r²SCAN relaxation and single point, in our DFT code, 5 runs (169 atoms): 178 to 282 s each on 8 vCPUs (AMD EPYC).", "HSE06 relaxation and single point, in our DFT code, 5 runs (169 atoms): 22 to 36 s each on one H200.", "the whole cell's rough r²SCAN force constants, by finite differences, in our DFT code, 7 runs (169 atoms): 185 to 235 s each on one H200."]}